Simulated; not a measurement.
{"formula": "Hg2Ga2I7", "space_group": "P1", "property": "electric field gradients and quadrupole couplings", "method": {"name": "r²SCAN+rVV10", "program": "dft", "known_error": "These runs use's own PAW data, which differ from the ground state's."}, "notes": ["The gradients are for atoms at rest. Vzz is the tensor's principal value of largest size. A coupling is the size of eQVzz/h, for the isotope's tabulated quadrupole moment Q (Stone, IAEA, INDC(NDS)-0833, 2021). A site's number counts its element's sites in the structure's order.", "Spin–orbit coupling is left out, which can move the gradients at and beside Hg and I. In our tests it moved some heavy elements' by next to nothing, and Bi's in Bi₂Se₃ by over half."], "caution": "Some of these results are doubtful; see the notes after them.", "structure": {"cell": {"a": 7.972, "b": 7.388, "c": 7.38, "alpha": 95.81, "beta": 83.28, "gamma": 86.12}, "sites": [["Hg", "1a", 0, 0, 0], ["Hg", "1a", 0.2288, 0.7951, 0.1776], ["Ga", "1a", 0.488, 0.2577, 0.7052], ["Ga", "1a", 0.8523, 0.5003, 0.3719], ["I", "1a", 0.1144, 0.393, 0.1312], ["I", "1a", 0.254, 0.0839, 0.5786], ["I", "1a", 0.4299, 0.5979, 0.7314], ["I", "1a", 0.5772, 0.115, 0.9827], ["I", "1a", 0.6386, 0.6646, 0.2055], ["I", "1a", 0.7666, 0.1742, 0.4596], ["I", "1a", 0.9403, 0.6777, 0.6502]], "relaxed_in": "r²SCAN+rVV10", "starting_structure": "a calculated one from the Alexandria database"}, "values": {"sites": {"Hg1": {"Vzz_1e21_V_per_m2": -11.5, "asymmetry": 0.99, "isotope": "201Hg", "quadrupole_coupling_size_MHz": 108, "highest_NQR_line_MHz": 62.2}, "Hg2": {"Vzz_1e21_V_per_m2": 12.2, "asymmetry": 0.95, "Vzz_axis": "at 89° to its shortest bond (to Hg)", "isotope": "201Hg", "quadrupole_coupling_size_MHz": 114, "highest_NQR_line_MHz": 64.9}, "Ga1": {"Vzz_1e21_V_per_m2": 6.8, "asymmetry": 0.42, "isotope": "69Ga", "quadrupole_coupling_size_MHz": 28.1, "highest_NQR_line_MHz": 14.5}, "Ga2": {"Vzz_1e21_V_per_m2": 5.24, "asymmetry": 0.82, "isotope": "69Ga", "quadrupole_coupling_size_MHz": 21.7, "highest_NQR_line_MHz": 12.0}, "I1": {"Vzz_1e21_V_per_m2": -49.4, "asymmetry": 0.65, "isotope": "127I", "quadrupole_coupling_size_MHz": 821, "highest_NQR_line_MHz": 230}, "I2": {"Vzz_1e21_V_per_m2": 60.0, "asymmetry": 0.34, "isotope": "127I", "quadrupole_coupling_size_MHz": 999, "highest_NQR_line_MHz": 293}, "I3": {"Vzz_1e21_V_per_m2": 68.6, "asymmetry": 0.21, "isotope": "127I", "quadrupole_coupling_size_MHz": 1141, "highest_NQR_line_MHz": 340}, "I4": {"Vzz_1e21_V_per_m2": 59.1, "asymmetry": 0.41, "isotope": "127I", "quadrupole_coupling_size_MHz": 983, "highest_NQR_line_MHz": 286}, "I5": {"Vzz_1e21_V_per_m2": 69.2, "asymmetry": 0.21, "isotope": "127I", "quadrupole_coupling_size_MHz": 1152, "highest_NQR_line_MHz": 343}, "I6": {"Vzz_1e21_V_per_m2": -50.8, "asymmetry": 0.52, "isotope": "127I", "quadrupole_coupling_size_MHz": 845, "highest_NQR_line_MHz": 242}, "I7": {"Vzz_1e21_V_per_m2": 72.8, "asymmetry": 0.12, "isotope": "127I", "quadrupole_coupling_size_MHz": 1211, "highest_NQR_line_MHz": 362}}}, "ground_state": {"method": "r²SCAN+rVV10", "program": "dft", "energy_above_hull_meV_per_atom": 82, "magnetic_order": "none"}, "notes_on_the_results": {"notes": ["At Ga1, Ga2, I1, I2, I3, I4, I5, I6 and I7, a coarser mesh of k-points may change the gradient by up to a quarter, or by 0.04 × 10²¹ V/m² where it is small.", "We haven't compared a gradient at Hg1 and Hg2 with measurement, so the known error doesn't cover it.", "Where the asymmetry is near 1, Vzz's sign and axis say little.", "The remaining notes are on the crystal's structure and ground state.", "The crystal's relaxation moved far from the starting structure."]}, "run_times": {"this_property": ["r²SCAN+rVV10 single point with electric field gradients (11 atoms, 480 k-points): 1.7 min on 16 vCPUs (Intel Xeon).", "r²SCAN+rVV10 single point with electric field gradients on a coarser k-mesh as a check (11 atoms, 240 k-points): 35 s on 16 vCPUs (Intel Xeon).", "Together these used 37 vCPU-minutes."]}}